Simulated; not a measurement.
{"formula": "La2Sc3In4", "space_group": "P2_1/c", "property": "relaxed structure and formation energy", "method": {"name": "r²SCAN", "program": "dft", "known_error": "On alloys and other crystals with few anions or none in our tests, it missed measured formation enthalpies by 0.05 eV per atom and volumes by 1.5% on average. Its competing phases and elements may have used any of our builds. Put on one zero, their energies agreed within 0.13 meV per atom in nine of ten, but about one magnetic run in fifty ended in another state."}, "notes": ["A learned potential took the relaxation's first steps, and DFT finished it. No distortion of lower symmetry was looked for, except any that an order of spins or orbitals brings, so the crystal may be unstable against one.", "The hull is built from a list of measured and predicted phases of these elements, in the same method. Most of those were relaxed by a learned potential and then loosely by DFT, which in a few left the potential's cell as it was.", "In our tests the cohesive energies of 22 transition metals missed by 0.4 eV per atom on average, and a compound carries its elements' errors in proportion.", "The states at the Fermi level are averaged over about 0.1 eV.", "A label such as Sc1 counts that element's sites, in the structure's order.", "The formation energy is relative to double hcp La, hcp Sc (ferromagnetic in r²SCAN, unlike the real metal; the moments lower that metal by about 40 meV per Sc atom) and tetragonal In.", "Our list of phases has no other structure of this formula, so none was compared."], "values": {"formation_energy_eV_per_atom": -0.569, "energy_above_hull_meV_per_atom": 7, "cohesive_energy_eV_per_atom": 3.85, "band_gap_eV": 0.0, "states_at_fermi_level_per_eV_per_atom": 0.59, "unenhanced_sommerfeld_coefficient_mJ_per_K2_per_mol_of_atoms": 1.39, "density_g_per_cm3": 5.83, "volume_Å3_per_atom": 27.57, "magnetic_order": "none", "dimensions_of_bonding": 3, "is_polar": false, "nearest_neighbours_Å": {"In–In": 2.93, "Sc–In": 2.99, "La–In": 3.27}, "neighbours": {"La": "7 In at 3.27 to 3.59 Å, 4 Sc (2 at 3.81, 1 at 3.88 and 1 at 3.89 Å) and 3 La (1 at 4.08 and 2 at 4.16 Å)", "Sc1": "6 In (2 at 3.10, 2 at 3.19 and 2 at 3.24 Å), 4 Sc (2 at 3.52 and 2 at 3.56 Å) and 4 La at 3.81 Å", "Sc2": "6 In at 2.99 to 3.10 Å, 2 Sc at 3.52 and 3.56 Å and 2 La at 3.88 and 3.89 Å", "In1": "1 In at 2.93 Å, 5 Sc at 2.99 to 3.19 Å and 3 La (1 at 3.28, 1 at 3.39 and 1 at 3.42 Å)", "In2": "1 In at 2.99 Å, 4 Sc at 3.00 to 3.24 Å and 4 La at 3.27 to 3.59 Å"}, "lowest_mixture_of_other_formulas": [{"formula": "LaIn", "space_group": "I4/mmm", "share_of_atoms": 0.444, "formation_energy_eV_per_atom": -0.66, "structure_is_from": "our own calculations"}, {"formula": "Sc2In", "space_group": "P6_3/mmc", "share_of_atoms": 0.333, "formation_energy_eV_per_atom": -0.477, "structure_is_from": "the Materials Project"}, {"formula": "ScIn", "space_group": "P4/mmm", "share_of_atoms": 0.222, "formation_energy_eV_per_atom": -0.556, "structure_is_from": "the Materials Project"}], "energy_above_that_mixture_meV_per_atom": 7}, "structure": {"cell": {"a": 8.173, "b": 8.086, "c": 7.932, "beta": 108.8}, "sites": [["La", "4e", 0.3084, 0.1731, 0.4331], ["Sc", "2a", 0, 0, 0], ["Sc", "4e", 0.2487, 0.6686, 0.2523], ["In", "4e", 0.0007, 0.1274, 0.632], ["In", "4e", 0.4165, 0.5426, 0.6365]], "relaxed_in": "r²SCAN", "before_relaxation": {"source": "a guess, made by putting other elements into another crystal's structure, and relaxing or resizing it with learned potentials", "space_group": "P2_1/c", "cell": {"a": 8.127, "b": 8.078, "c": 7.91, "beta": 108.94}, "sites": [["La", "4e", 0.3082, 0.1697, 0.4329], ["Sc", "2a", 0, 0, 0], ["Sc", "4e", 0.2487, 0.675, 0.2521], ["In", "4e", 0.0032, 0.1253, 0.6308], ["In", "4e", 0.4181, 0.5406, 0.6336]]}}, "notes_on_the_results": {"notes": ["The relaxed crystal is itself among the listed phases, one built by analogy with a form of La₂Sc₃Sn₄.", "No lower state came from starting with parallel or opposed spins."]}, "run_times": {"relaxation_and_ground_state": ["The learned potential PET-MAD, first guess at the structure, which DFT may not use (18 atoms): 10 s on 4 vCPUs (Intel Xeon).", "r²SCAN single point (18 atoms, 3×3×3 k-mesh, spin-polarised): 65 s on 4 vCPUs (AMD EPYC).", "r²SCAN single point, 11 runs: from 8 s (18 atoms, 80 k-points, light settings) to 43 s (36 atoms, 40 k-points, spin-polarised, light settings) on 16 vCPUs (AMD EPYC), summing to 5.1 min.", "r²SCAN relaxation (18 atoms, 90 k-points, 5 steps): 28 s on 16 vCPUs (AMD EPYC).", "r²SCAN single point with band energies (18 atoms, 90 k-points, bands at 161 k-points): 49 s on 16 vCPUs (AMD EPYC).", "Together these used 1.8 vCPU-hours."]}}